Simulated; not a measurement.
{"material": "amorphous SiO₂/largely crystalline HfO₂ with an oxide layer of P", "family": "dipole layers between amorphous silica and largely crystalline hafnia", "design": {"dopant": "P", "codopant": null, "share": 50}, "added_cations_1e14_per_cm2": {"P": 7.26}, "method": "Learned potentials made this structure. NEP89 quenched the two films, and PET-MAD relaxed them, and then, with every mass set to 25 u, melted the middle of the stack at 5000 K, held it at 3200 K for 4.5 ps, cooled it to 1400 K in 9 ps and then to 100 K, and relaxed it. r²SCAN at 500 eV (PAW, Γ point, dipole correction) then relaxed it for up to 12 steps, towards 0.12 eV/Å. Atoms tagged 0 stayed where the potentials put them, and those tagged 2 moved as one body. The undoped stacks' and crystalline oxides' values were calculated beforehand in the DFT code, with the same PAW files. A threshold shift is the vacuum step of a blank, which is the same stack with a layer of HfO₂, less this stack's. In trials with P alone, no chain of bonds joined the silica to the hafnia in 3 of 16 cells. The shift of such a cell is that of two separate faces with the oxide between them, and not of a bonded gate stack.", "check_against_measurements": "This method missed its check: for six elements, differences between mean shifts were 0.32 V off, where 0.25 was allowed and predicting no change gives 0.44. That supports a large change's direction, and not its size. The other quantities are unchecked. No measured shift was compared for P.", "limits": "There is no silicon channel, gate metal or fixed charge, and the layer was put at the interface by hand. The potentials have no explicit long-range electrostatics. PET-MAD's energies favour large dipoles more than r²SCAN's do, so it probably exaggerates differences between layers. The slab's free faces can set its gap. The melt's height is fixed by an assumed volume for each oxide, which the added thickness mostly repeats.", "note": "This is one small glass. Its step scatters from glass to glass by 0.6 to 1.2 V, depending on the layer, so only the mean of many is a prediction. A state's shares are as the DFT code divides it among the atoms, and another division would give other shares.", "zero_of_the_shifts": "The blank only adds HfO₂ to HfO₂, which should shift nothing, yet its vacuum step lies 0.26 ± 0.05 V from that of the stack with no layer, for an unknown cause. So the zero of these shifts is unsure by about that much, and those from the blank were mostly more negative than the measured ones.", "threshold_shift_of_all_cells_V": {"mean": -0.386, "standard_error": 0.126, "cells": 123, "mean_from_the_stack_with_no_layer": -0.117}, "r2SCAN": {"vacuum_step_hafnia_less_silica_eV": -1.45, "slab_gap_eV": 3.537, "highest_filled_state_shares": {"Si": 0.0, "O": 0.95, "Hf": 0.01, "P": 0.04}, "lowest_empty_state_shares": {"Si": 0.0, "O": 0.41, "Hf": 0.58, "P": 0.0}, "threshold_shift_V": -0.482, "largest_force_left_eV_per_angstrom": 0.085, "dopants": {"P": {"effective_coordination_number": 3.88, "oxygen_bond_angstrom": 1.536, "share_of_its_oxygens_on_Si": 0.07, "share_of_its_oxygens_on_Hf": 0.8}}, "Si_O_Si_bridges": 47, "oxygens_on_one_Si": 2, "O_O_bonds": 0}, "structure_from_the_learned_potentials": {"cell_angstrom": [10.5, 10.5, 30.0], "elements": "Si O O O O Si Si O O O Si O Si O O Si Si O Si Si O O O O O O O Si O O Si O O O O O O O Si O Si Si O O Si O Si O O O O Si O O O O Si O O O Si O O Si O O Si O O Si Si Si O Hf Hf O O O O O O O O Hf O Hf O O O O O Hf O Hf O Hf O O O O O Hf Hf O O Hf Hf O O O O O Hf Hf O O O O Hf Hf O O O O Hf Hf O O O O Hf Hf O O Hf Hf O Hf Hf O O O Hf O O O O O O O P O O O O O P O O O O P P P P O O O P P O O", "tags": "0000010110110111001010101011001011000011011001010110110111100001101001002212221211111122212121211221211122121112221111221221121112222221122122111111111111111111111111111111", "positions_angstrom": [[2.89, 8.423, 5.639], [7.888, 6.806, 5.987], [8.286, 2.009, 6.965], [9.665, 8.575, 5.491], [4.387, 8.602, 5.063], [8.997, 2.812, 11.273], [6.776, 9.222, 8.52], [4.178, 3.523, 9.504], [0.619, 5.044, 12.766], [8.072, 8.752, 7.656], [0.28, 9.484, 12.11], [0.286, 5.459, 10.158], [1.938, 3.24, 6.706], [7.258, 0.094, 9.25], [8.791, 6.14, 13.283], [9.212, 5.387, 9.75], [1.843, 8.073, 8.18], [3.144, 2.26, 6.226], [8.432, 7.24, 12.111], [1.388, 6.0, 6.18], [5.938, 2.022, 10.409], [4.971, 0.527, 5.474], [1.713, 8.746, 12.205], [1.742, 9.541, 5.281], [8.593, 3.931, 10.165], [8.966, 5.626, 8.175], [8.523, 6.538, 10.648], [9.667, 4.784, 13.407], [0.643, 9.047, 7.639], [0.4, 2.81, 6.402], [0.557, 1.187, 9.929], [2.182, 4.626, 5.943], [4.286, 8.244, 11.477], [8.931, 3.529, 12.714], [7.006, 9.18, 5.228], [5.868, 2.868, 5.918], [1.496, 6.551, 7.712], [10.315, 5.756, 5.883], [2.724, 7.932, 11.227], [6.232, 8.268, 9.709], [8.16, 8.385, 6.062], [6.884, 0.757, 10.683], [8.177, 1.428, 11.37], [10.125, 0.452, 6.011], [8.85, 5.644, 6.552], [2.164, 1.507, 9.838], [0.329, 9.528, 6.101], [2.228, 8.263, 9.71], [4.987, 1.571, 7.977], [10.492, 2.357, 10.897], [2.467, 6.363, 11.467], [9.874, 1.693, 6.983], [0.241, 10.299, 10.705], [6.168, 10.137, 11.583], [2.157, 7.042, 5.203], [7.646, 9.522, 15.002], [5.859, 8.566, 11.288], [2.177, 3.864, 10.99], [9.52, 8.465, 12.186], [5.635, 9.435, 7.393], [4.702, 1.822, 6.385], [6.578, 3.609, 8.279], [3.113, 8.473, 7.256], [1.374, 5.198, 11.338], [4.272, 8.106, 16.961], [1.97, 3.516, 8.291], [2.642, 3.075, 9.681], [10.328, 1.296, 8.467], [8.047, 4.34, 6.088], [5.466, 2.701, 9.044], [7.188, 3.207, 6.81], [5.518, 9.542, 5.78], [3.454, 2.123, 23.109], [10.453, 0.652, 24.502], [1.398, 4.105, 18.27], [6.949, 2.122, 23.114], [5.198, 4.61, 24.879], [5.204, 7.051, 24.93], [5.382, 3.362, 21.233], [5.205, 9.859, 24.875], [2.649, 3.257, 16.598], [8.581, 5.938, 17.975], [8.631, 8.734, 21.316], [3.44, 9.943, 20.837], [2.26, 5.706, 19.37], [6.735, 4.966, 20.925], [10.45, 4.65, 22.922], [10.448, 7.374, 23.117], [10.458, 9.901, 22.918], [7.523, 2.21, 18.366], [1.706, 9.856, 24.873], [6.957, 2.131, 16.318], [3.451, 4.651, 22.923], [3.29, 6.475, 20.978], [10.451, 2.125, 23.116], [5.407, 2.482, 19.511], [2.232, 8.317, 21.13], [3.451, 7.371, 23.119], [8.699, 4.61, 24.878], [5.079, 2.635, 17.212], [6.956, 7.37, 23.111], [7.656, 8.892, 16.995], [6.725, 5.443, 17.245], [10.152, 4.655, 19.349], [1.705, 1.798, 24.925], [3.454, 0.652, 24.5], [2.735, 6.726, 17.534], [8.697, 7.054, 24.937], [6.032, 0.768, 20.238], [0.654, 2.102, 14.791], [8.278, 3.397, 21.038], [3.457, 9.896, 22.918], [6.952, 5.904, 24.506], [8.7, 3.24, 23.404], [7.054, 4.074, 15.96], [6.306, 0.013, 16.656], [10.286, 7.26, 19.383], [1.015, 2.165, 19.144], [6.95, 0.654, 24.505], [8.701, 8.49, 23.402], [5.122, 8.851, 21.254], [1.699, 4.606, 24.878], [8.705, 9.863, 24.87], [1.413, 5.488, 16.907], [9.108, 2.554, 19.529], [1.701, 8.487, 23.401], [5.15, 6.142, 21.15], [3.41, 1.5, 20.148], [9.312, 0.836, 20.375], [5.199, 1.803, 24.932], [5.2, 3.242, 23.404], [5.204, 8.488, 23.403], [1.695, 7.049, 24.931], [6.952, 9.9, 22.921], [10.447, 5.902, 24.507], [6.93, 9.569, 20.542], [1.468, 0.379, 20.837], [1.702, 3.24, 23.402], [3.448, 5.902, 24.509], [3.565, 3.607, 18.795], [8.699, 1.803, 24.931], [6.952, 4.648, 22.923], [10.043, 9.526, 20.13], [6.275, 4.454, 19.008], [4.39, 5.135, 16.973], [3.946, 7.403, 19.188], [9.652, 8.596, 16.596], [9.895, 4.242, 14.957], [8.354, 9.439, 18.922], [10.401, 3.106, 17.101], [4.605, 8.575, 18.356], [6.096, 8.642, 18.709], [0.533, 9.843, 18.32], [6.889, 7.72, 12.224], [1.726, 3.012, 21.272], [1.627, 8.235, 16.789], [1.15, 0.574, 14.542], [0.184, 10.499, 13.441], [5.128, 9.514, 14.428], [8.333, 6.101, 20.418], [2.567, 0.524, 14.272], [10.058, 2.858, 15.644], [0.483, 9.218, 16.938], [6.261, 10.242, 14.979], [9.376, 6.058, 19.293], [0.674, 10.431, 15.924], [3.878, 9.828, 18.82], [6.402, 1.252, 14.592], [1.884, 1.812, 20.383], [3.923, 3.656, 17.274], [6.801, 7.225, 16.512], [8.848, 1.961, 15.603]]}, "structure_after_r2SCAN": {"cell_angstrom": [10.5, 10.5, 30.0], "elements": "Si O O O O Si Si O O O Si O Si O O Si Si O Si Si O O O O O O O Si O O Si O O O O O O O Si O Si Si O O Si O Si O O O O Si O O O O Si O O O Si O O Si O O Si O O Si Si Si O Hf Hf O O O O O O O O Hf O Hf O O O O O Hf O Hf O Hf O O O O O Hf Hf O O Hf Hf O O O O O Hf Hf O O O O Hf Hf O O O O Hf Hf O O O O Hf Hf O O Hf Hf O Hf Hf O O O Hf O O O O O O O P O O O O O P O O O O P P P P O O O P P O O", "tags": "0000010110110111001010101011001011000011011001010110110111100001101001002212221211111122212121211221211122121112221111221221121112222221122122111111111111111111111111111111", "positions_angstrom": [[2.89, 8.423, 5.639], [7.888, 6.806, 5.987], [8.286, 2.009, 6.965], [9.665, 8.575, 5.491], [4.387, 8.602, 5.063], [8.987, 2.785, 11.213], [6.776, 9.222, 8.52], [4.174, 3.534, 9.502], [0.567, 5.027, 12.761], [8.072, 8.752, 7.656], [0.222, 9.471, 12.032], [0.261, 5.457, 10.167], [1.938, 3.24, 6.706], [7.254, 0.099, 9.235], [8.744, 6.192, 13.253], [9.197, 5.352, 9.733], [1.843, 8.073, 8.18], [3.144, 2.26, 6.226], [8.368, 7.243, 12.052], [1.388, 6.0, 6.18], [5.934, 2.033, 10.403], [4.971, 0.527, 5.474], [1.652, 8.739, 12.2], [1.742, 9.541, 5.281], [8.619, 3.862, 10.058], [8.966, 5.626, 8.175], [8.454, 6.462, 10.635], [9.579, 4.818, 13.33], [0.643, 9.047, 7.639], [0.4, 2.81, 6.402], [0.566, 1.184, 9.914], [2.182, 4.626, 5.943], [4.236, 8.242, 11.446], [8.848, 3.584, 12.604], [7.006, 9.18, 5.228], [5.868, 2.868, 5.918], [1.496, 6.551, 7.712], [10.315, 5.756, 5.883], [2.676, 7.927, 11.231], [6.206, 8.273, 9.699], [8.16, 8.385, 6.062], [6.87, 0.759, 10.661], [8.174, 1.404, 11.347], [10.125, 0.452, 6.011], [8.85, 5.644, 6.552], [2.171, 1.506, 9.834], [0.329, 9.528, 6.101], [2.192, 8.25, 9.716], [4.987, 1.571, 7.977], [10.498, 2.326, 10.918], [2.423, 6.364, 11.498], [9.874, 1.693, 6.983], [0.236, 10.271, 10.629], [6.132, 10.143, 11.544], [2.157, 7.042, 5.203], [7.497, 9.526, 14.605], [5.805, 8.574, 11.27], [2.166, 3.867, 10.988], [9.458, 8.461, 12.068], [5.635, 9.435, 7.393], [4.702, 1.822, 6.385], [6.578, 3.609, 8.279], [3.113, 8.473, 7.256], [1.346, 5.187, 11.343], [4.12, 8.019, 16.512], [1.97, 3.516, 8.291], [2.642, 3.076, 9.681], [10.328, 1.296, 8.467], [8.047, 4.34, 6.088], [5.46, 2.71, 9.037], [7.188, 3.207, 6.81], [5.518, 9.542, 5.78], [3.209, 2.1, 22.649], [10.208, 0.63, 24.042], [1.176, 4.108, 18.005], [6.704, 2.099, 22.654], [4.954, 4.587, 24.419], [4.96, 7.028, 24.47], [5.165, 3.325, 20.781], [4.96, 9.836, 24.415], [2.365, 3.211, 16.26], [8.36, 5.913, 17.613], [8.387, 8.708, 20.883], [3.252, 9.936, 20.37], [2.059, 5.703, 18.99], [6.513, 4.94, 20.475], [10.206, 4.628, 22.462], [10.203, 7.351, 22.657], [10.214, 9.879, 22.458], [7.226, 2.135, 17.969], [1.461, 9.834, 24.413], [6.68, 2.101, 15.912], [3.206, 4.628, 22.463], [3.099, 6.514, 20.557], [10.206, 2.102, 22.656], [5.189, 2.437, 19.076], [1.984, 8.342, 20.674], [3.207, 7.349, 22.659], [8.454, 4.587, 24.417], [4.801, 2.578, 16.768], [6.711, 7.347, 22.65], [7.515, 8.873, 16.595], [6.51, 5.44, 16.811], [9.937, 4.67, 19.024], [1.461, 1.775, 24.465], [3.209, 0.629, 24.04], [2.56, 6.655, 17.109], [8.453, 7.032, 24.477], [5.719, 0.693, 19.827], [0.446, 2.157, 14.622], [8.032, 3.361, 20.558], [3.213, 9.874, 22.458], [6.707, 5.881, 24.046], [8.455, 3.217, 22.944], [6.827, 4.035, 15.566], [6.102, -0.055, 16.263], [10.051, 7.263, 19.011], [0.841, 2.095, 18.712], [6.706, 0.632, 24.044], [8.456, 8.467, 22.942], [4.871, 8.781, 20.804], [1.454, 4.584, 24.418], [8.461, 9.84, 24.41], [1.182, 5.431, 16.584], [8.874, 2.516, 19.054], [1.456, 8.465, 22.941], [4.944, 6.119, 20.712], [3.197, 1.472, 19.715], [9.111, 0.84, 19.959], [4.954, 1.78, 24.472], [4.956, 3.219, 22.944], [4.96, 8.465, 22.943], [1.45, 7.026, 24.471], [6.707, 9.877, 22.461], [10.202, 5.88, 24.047], [6.707, 9.531, 20.082], [1.267, 0.386, 20.49], [1.458, 3.217, 22.942], [3.204, 5.879, 24.049], [3.378, 3.601, 18.406], [8.455, 1.78, 24.471], [6.708, 4.625, 22.462], [9.864, 9.524, 19.818], [6.065, 4.438, 18.558], [4.15, 5.078, 16.536], [3.732, 7.388, 18.745], [9.532, 8.711, 16.203], [9.678, 4.257, 14.873], [8.158, 9.453, 18.521], [10.037, 3.039, 16.945], [4.42, 8.532, 17.895], [5.905, 8.564, 18.281], [0.414, 9.767, 18.059], [6.83, 7.71, 12.187], [1.513, 3.025, 20.803], [1.47, 8.208, 16.446], [1.051, 0.679, 14.356], [0.074, 10.508, 13.332], [4.976, 9.406, 14.06], [8.104, 6.102, 20.056], [2.449, 0.746, 14.005], [9.797, 2.833, 15.457], [0.375, 9.235, 16.642], [6.083, 10.185, 14.597], [9.15, 6.059, 18.933], [0.706, 10.516, 15.76], [3.701, 9.795, 18.337], [6.168, 1.194, 14.195], [1.677, 1.785, 19.965], [3.663, 3.612, 16.871], [6.678, 7.211, 16.075], [8.613, 1.916, 15.302]]}, "run_times": ["melt and quench of 2 cells with the learned potential PET-MAD, 64 runs (172 atoms): 2,562 to 6,478 s each on 4 vCPUs (AMD EPYC, Intel Xeon).", "r²SCAN relaxation, 127 runs (172 atoms): 106 to 929 s each on 16 vCPUs (AMD EPYC, Intel Xeon).", "HSE06 single point, 4 runs (172 atoms): 365 to 768 s each on 16 vCPUs (AMD EPYC, Intel Xeon)."]}